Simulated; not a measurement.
{"formula": "Rb3CeBr6", "space_group": "P2_1/c", "property": "electric field gradients and quadrupole couplings", "method": {"name": "r²SCAN+U (U = 1 eV on Ce)", "program": "dft", "known_error": "In our tests on 74 crystals, none a known magnet or with a U, 83 quadrupole couplings lay typically 10% from the measured ones, but small ones can be far off, and in four salts with nearly degenerate d orbitals Fe's Mössbauer splittings were mostly 1.6 to 3 times too large."}, "notes": ["The gradients are for atoms at rest. Vzz is the tensor's principal value of largest size. A coupling is the size of eQVzz/h, for the isotope's tabulated quadrupole moment Q (Stone, IAEA, INDC(NDS)-0833, 2021). A site's number counts its element's sites in the structure's order.", "Spin–orbit coupling is left out, which can move the gradients at and beside Ce. In our tests it moved some heavy elements' by next to nothing, and Bi's in Bi₂Se₃ by over half.", "The gradients are those of the magnetic state, whose order, uneven filling of the orbitals or slight distortion can give a site a gradient or an asymmetry that the structure's symmetry forbids. Where it makes a site's atoms differ, the largest is given. An NQR line leaves out the hyperfine field of that order, which would split it.", "The remaining notes are on the crystal's structure and ground state.", "In our tests on UO₂, CeO₂ and CeF₃, the gap in r²SCAN+U was about 1 to 3 eV too narrow (against the measured gaps in Chen and Kaltsoyannis, J. Phys. Chem. C 126, 11426, 2022; Lukens et al., Chemical Science, 2023; and Itoh et al., Journal of Luminescence, 2009).", "r²SCAN+U can choose the wrong magnetic order, or give one to a crystal that really has none."], "caution": "Some of these results are doubtful; see the notes after them.", "structure": {"cell": {"a": 8.083, "b": 8.772, "c": 13.874, "beta": 123.23}, "sites": [["Rb", "2a", 0, 0, 0], ["Rb", "4e", 0.2096, 0.0811, 0.7424], ["Ce", "2d", 0.5, 0, 0.5], ["Br", "4e", 0.1517, 0.1746, 0.4454], ["Br", "4e", 0.2585, 0.7215, 0.4223], ["Br", "4e", 0.4032, 0.0597, 0.2677]], "relaxed_in": "r²SCAN+U (U = 1 eV on Ce)", "starting_structure": "a calculated one from the Alexandria database"}, "values": {"sites": {"Rb1": {"Vzz_1e21_V_per_m2": -1.26, "asymmetry": 0.96, "isotope": "87Rb", "quadrupole_coupling_size_MHz": 4.07, "highest_NQR_line_MHz": 2.32}, "Rb2": {"Vzz_1e21_V_per_m2": 2.01, "asymmetry": 0.79, "isotope": "87Rb", "quadrupole_coupling_size_MHz": 6.49, "highest_NQR_line_MHz": 3.56}, "Ce": {"Vzz_1e21_V_per_m2": null}, "Br1": {"Vzz_1e21_V_per_m2": 5.1, "asymmetry": 0.45, "Vzz_axis": "towards a neighbouring Ce", "isotope": "79Br", "quadrupole_coupling_size_MHz": 38.1, "highest_NQR_line_MHz": 19.7}, "Br2": {"Vzz_1e21_V_per_m2": 7.12, "asymmetry": 0.44, "Vzz_axis": "towards a neighbouring Ce", "isotope": "79Br", "quadrupole_coupling_size_MHz": 53.1, "highest_NQR_line_MHz": 27.4}, "Br3": {"Vzz_1e21_V_per_m2": 5.6, "asymmetry": 0.61, "Vzz_axis": "towards a neighbouring Ce", "isotope": "79Br", "quadrupole_coupling_size_MHz": 41.8, "highest_NQR_line_MHz": 22.1}}}, "ground_state": {"method": "r²SCAN+U", "program": "dft", "energy_above_hull_meV_per_atom": 18, "magnetic_order": "ferromagnetic", "kind_of_order_is_decided_in_this_method": false}, "notes_on_the_results": {"notes": ["In 10²¹ V/m², Vzz comes out as +1.46 (asymmetry 0.73) at Ce. That isn't given as a value, since the f shell may be partly filled, and this calculation can't be relied on for which of its orbitals are filled.", "By Löwdin's projections, Br1's p orbital along the axis of Vzz holds 1.80 electrons, and the two across it 1.90 each on average; Br2's p orbital along the axis of Vzz holds 1.80 electrons, and the two across it 1.90 each on average; Br3's p orbital along the axis of Vzz holds 1.80 electrons, and the two across it 1.90 each on average. These counts move charge from anions to cations, so they compare only between sites with like neighbours, and to about 0.03 electron. In our tests an imbalance of under 0.2 electron followed the gradient poorly.", "Where the asymmetry is near 1, Vzz's sign and axis say little.", "The remaining notes are on the crystal's structure and ground state.", "The magnetic order is undecided, since the lowest states are too close to rank with confidence. The spins lie 8.1 Å or more apart and hardly couple, so they would be paramagnetic at all but the lowest temperatures.", "The electrons with a U may settle in several states, and this is the lowest that a search found in this cell."]}, "run_times": {"this_property": ["r²SCAN+U single point with electric field gradients (20 atoms, 60 k-points, spin-polarised): 73 s on 16 vCPUs (Intel Xeon).", "r²SCAN+U single point (20 atoms, 60 k-points, spin-polarised): 86 s on 16 vCPUs (Intel Xeon).", "Together these used 42 vCPU-minutes."]}}